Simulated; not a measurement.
{"formula": "Cr2MnFe", "space_group": "Pmmm", "property": "electric field gradients and quadrupole couplings", "method": {"name": "r²SCAN", "program": "dft", "known_error": "In our tests on 74 crystals, none a known magnet or with a U, 83 quadrupole couplings lay typically 10% from the measured ones, but small ones can be far off, and in four salts with nearly degenerate d orbitals Fe's Mössbauer splittings were mostly 1.6 to 3 times too large."}, "notes": ["The gradients are for atoms at rest. Vzz is the tensor's principal value of largest size. A coupling is the size of eQVzz/h, for the isotope's tabulated quadrupole moment Q (Stone, IAEA, INDC(NDS)-0833, 2021). A site's number counts its element's sites in the structure's order.", "The gradients are those of the magnetic state, whose order, uneven filling of the orbitals or slight distortion can give a site a gradient or an asymmetry that the structure's symmetry forbids. Where it makes a site's atoms differ, the largest is given. An NQR line leaves out the hyperfine field of that order, which would split it.", "The remaining notes are on the crystal's structure and ground state.", "r²SCAN puts the magnetic metals Cr, Fe and Co too low in energy beside many of their compounds, so one that has been made can seem unstable, most of all where that element is among its competing phases.", "r²SCAN can give a metal moments that are too large, or that the real one lacks, and can choose the wrong order.", "r²SCAN's large moments on Cr made several metals' volumes over 5% too large in our tests."], "caution": "Some of these results are doubtful; see the notes after them.", "structure": {"cell": {"a": 2.952, "b": 4.105, "c": 4.08}, "sites": [["Cr", "1a", 0, 0, 0], ["Cr", "1f", 0.5, 0.5, 0], ["Mn", "1d", 0.5, 0, 0.5], ["Fe", "1g", 0, 0.5, 0.5]], "relaxed_in": "r²SCAN", "starting_structure": "a calculated one from the Alexandria database"}, "values": {"sites": {"Cr1": {"Vzz_1e21_V_per_m2": 1.27, "asymmetry": 0.84, "isotope": "53Cr", "quadrupole_coupling_size_MHz": 4.62, "highest_NQR_line_MHz": 2.57}, "Cr2": {"Vzz_1e21_V_per_m2": -1.12, "asymmetry": 0.11, "isotope": "53Cr", "quadrupole_coupling_size_MHz": 4.04, "highest_NQR_line_MHz": 2.03}, "Mn": {"Vzz_1e21_V_per_m2": -1.89, "asymmetry": 0.34, "Vzz_axis": "along b", "isotope": "55Mn", "quadrupole_coupling_size_MHz": 15.1, "highest_NQR_line_MHz": 4.42}, "Fe": {"Vzz_1e21_V_per_m2": -2.56, "asymmetry": 0.29}}}, "ground_state": {"method": "r²SCAN", "program": "dft", "energy_above_hull_meV_per_atom": 152, "magnetic_order": "ferrimagnetic"}, "notes_on_the_results": {"notes": ["By Löwdin's projections, Mn's d orbitals hold 5.67 electrons, and dxy + dx²−y² − (dxz + dyz)/2 − dz² is 0.00, with z along the axis of Vzz. These counts move charge from anions to cations, so they compare only between sites with like neighbours, and to about 0.03 electron. A positive imbalance makes Vzz more positive, but uneven p orbitals, which aren't counted, often outweigh it.", "At Cr1, Cr2 and Fe, a coarser mesh of k-points may change the gradient by up to a quarter, or by 0.04 × 10²¹ V/m² where it is small.", "Where the asymmetry is near 1, Vzz's sign and axis say little."]}, "run_times": {"this_property": ["r²SCAN single point with electric field gradients, 2 runs (4 atoms, spin-polarised): 1.9 min (7,448 k-points) and 4.0 min (20,000 k-points) on 16 vCPUs (Intel Xeon).", "r²SCAN single point (4 atoms, 4,224 k-points, spin-polarised): 67 s on 16 vCPUs (Intel Xeon).", "Together these used 1.9 vCPU-hours."]}}